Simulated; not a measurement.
{"formula": "NpSn2Cl8", "space_group": "C2/m", "property": "effective masses", "method": {"name": "r²SCAN+rVV10 without spin–orbit coupling or phonons, as the bare bands' conductivity masses, averaged over each edge's carriers at 300 K", "program": "The DFT code and BoltzTraP2 26.3.1", "known_error": "We have no test on magnets or on bands as narrow as its electrons', whose masses depend strongly on the functional, and whose real carriers often hop as small polarons."}, "notes": ["The layers lie in the bc plane.", "A carrier's mass is the harmonic mean over directions.", "The distance to the next band is the least at one k-point, among the states within 0.1 eV of the edge.", "A density-of-states mass is that of one band with both spins which would hold as many carriers.", "The moments are held in their order, which a real crystal may have lost at 300 K. Another order, even of nearly the same energy, can halve or double a heavy mass.", "In reality an actinide's 5f bands are much changed by spin–orbit coupling and by correlation, which are left out, so the figures for any edge that is made of them are only a rough guide.", "Coordinates of k are in the reciprocal axes of the conventional cell.", "The remaining notes are on the crystal's structure and ground state.", "A partly filled 5f shell has several states in r²SCAN, and a calculation can end in one that is up to 0.1 eV per atom above the lowest, with another gap and another ranking of the magnetic orders.", "The ground state's moments on neptunium are the spins alone, without the orbital moments that spin–orbit coupling brings. The real moments on neptunium, and their order, may be quite different, or they may vanish.", "r²SCAN puts the filled 5f levels of neptunium too high and the empty ones too low, so the real gap may be much wider than r²SCAN's, as it was by 1.5 to 2 eV in our tests of three dioxides.", "With spin–orbit coupling a gap in r²SCAN+rVV10 is usually too narrow, so it needn't be nearer the real one than the gap without.", "r²SCAN+rVV10 can choose the wrong magnetic order, or give one to a crystal that really has none."], "caution": "Some of these results are doubtful; see the notes after them.", "values": {"electron_mass_mₑ": 12, "electron_masses_by_direction_mₑ": {"at 23° from [10−1]": 9.6, "along b": 11, "at 12° from [101]": 22}, "electron_mass_within_layers_mₑ": 11, "electron_density_of_states_mass_mₑ": 7.8, "effective_density_of_conduction_states_at_300_K_per_cm3": 5.5e+20, "conduction_bottom_at": "zone-boundary point k = (1, 0, −0.5)", "distance_to_the_next_conduction_band_of_its_spin_eV": 0.0, "distance_to_the_conduction_bottom_of_the_other_spin_eV": 0.59, "hole_mass_mₑ": 2.2, "hole_masses_by_direction_mₑ": {"at 26° from [101]": 1.1, "along b": 2.5, "at 9° from [10−1]": 12}, "hole_mass_within_layers_mₑ": 2.5, "hole_density_of_states_mass_mₑ": 2.1, "effective_density_of_valence_states_at_300_K_per_cm3": 7.5e+19, "valence_top_at": "zone-boundary point k = (1, 0, −0.5)", "distance_to_the_next_valence_band_of_its_spin_eV": 0.13, "distance_to_the_valence_top_of_the_other_spin_eV": 0.31}, "structure": {"cell": {"a": 11.882, "b": 8.881, "c": 6.352, "beta": 107.87}, "sites": [["Np", "2a", 0, 0, 0], ["Sn", "4i", 0.3443, 0, 0.5659], ["Cl", "4i", 0.1245, 0, 0.7387], ["Cl", "4i", 0.4239, 0, 0.2182], ["Cl", "8j", 0.1487, 0.2003, 0.2432]], "relaxed_in": "r²SCAN+rVV10", "starting_structure": "a calculated one from the Alexandria database"}, "ground_state": {"method": "r²SCAN+rVV10", "program": "dft", "energy_above_hull_meV_per_atom": 61, "magnetic_order": "ferromagnetic", "kind_of_order_is_decided_in_this_method": false}, "notes_on_the_results": {"notes": ["The gap of these bands, 1.47 eV, is well under HSE06's, 2.62, so their edges may be other states than the real ones, or have other shapes.", "The remaining notes are on the crystal's structure and ground state.", "The magnetic order is undecided, since the lowest states are too close to rank with confidence.", "The gap depends on the order: in r²SCAN+rVV10 and on the same k-points, another state, with opposed spins and no net moment, has a gap that is 0.06 eV wider."]}, "run_times": {"this_property": ["r²SCAN+rVV10 single point with band energies, 5 runs (11 atoms, 120 k-points, spin-polarised): from 57 s (bands at 54 k-points) to 2.4 min (bands at 259 k-points) on 16 vCPUs (Intel Xeon), summing to 9.0 min.", "BoltzTraP2, band interpolation and Boltzmann transport (11 atoms, 9 bands, 564 irreducible k-points): 6 s on 4 vCPUs (Intel Xeon).", "Together these used 2.4 vCPU-hours."]}}